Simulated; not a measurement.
{"formula": "Ca2SbAs2", "space_group": "P4/mbm", "property": "Bader charges", "method": {"name": "r²SCAN+rVV10, with Bader's analysis of the density", "program": "our DFT code", "known_error": "In our tests on over 100 crystals, our DFT code's and VASP's mean charges of an element differed by 0.01 e in the median, and by about 0.3 e at most, in perchlorates, where our DFT code's match a calculation with all the electrons."}, "notes": ["A Bader charge is not an oxidation state: in a salt it's usually smaller, and in an alloy it also counts how the atoms share the space.", "Our own script averages the atoms' charges, and gives any maximum of the density on a bond between two like atoms of a non-metal or metalloid to those atoms.", "Electrons between the atoms, as in an electride, count as an atom's unless the density has a maximum there.", "The values leave out spin–orbit coupling."], "values": {"mean_charges_e": {"Ca": 1.41, "Sb": -0.08, "As": -1.37}, "mean_basin_volumes_Å3": {"Ca": 14.0, "Sb": 31.9, "As": 31.4}}, "structure": {"cell": {"a": 7.816, "c": 4.018}, "sites": [["Ca", "4g", 0.1491, 0.6491, 0], ["Sb", "2b", 0, 0, 0.5], ["As", "4h", 0.3405, 0.8405, 0.5]], "relaxed_in": "r²SCAN+rVV10", "starting_structure": "a calculated one from the Alexandria database"}, "ground_state": {"method": "r²SCAN+rVV10", "program": "our DFT code", "energy_above_hull_meV_per_atom": 104, "magnetic_order": "none"}, "run_times": {"this_property": ["Our DFT code, r²SCAN+rVV10 single point with Bader charges (10 atoms, 350 k-points): 32 s on 4 vCPUs (Intel Xeon)."]}}